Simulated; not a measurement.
{"formula": "LiN3", "space_group": "C2/m", "property": "the elastic constants, and the bulk, shear and Young's moduli, in HSE06+D3", "method": {"name": "small strains in HSE06, starting from the crystal as relaxed in HSE06+D3", "program": "dft", "run_in": "HSE06+D3", "as_run": ["The DFT code strained the relaxed crystal in HSE06+D3. Its stresses are corrected for a coarse k-mesh by runs of r²SCAN+rVV10."], "by_quantity": ["bulk modulus: HSE06+D3, Hill's mean"], "in_general": "The crystal is relaxed in HSE06, with D3 dispersion if its ground state is in HSE06+D3 or has layers, chains or molecules, and strained slightly along each independent direction, in its magnetic order. Each cell's atoms are relaxed on a coarse k-mesh, and r²SCAN's change of stress on a fine one corrects for that, except in magnetic, correlated or nearly gapless insulators. The moduli are Hill's means at 0 K. The DFT code relaxes the crystal and each strained cell's atoms, and gives the stresses. Our own scripts combine them and fit the constants."}, "notes": ["The DFT code strained the relaxed crystal in HSE06+D3. Its stresses are corrected for a coarse k-mesh by runs of r²SCAN+rVV10."], "caution": "Some of these results are doubtful; see the notes after them.", "structure": {"cell": {"a": 5.496, "b": 3.28, "c": 4.841, "beta": 105.47}, "sites": [["Li", "2a", 0, 0, 0], ["N", "2d", 0, 0.5, 0.5], ["N", "4i", 0.3863, 0, 0.2602]], "relaxed_in": "HSE06+D3", "starting_structure": "a calculated one from the Materials Project"}, "values": {"bulk_modulus_in_HSE06+D3_in_GPa": 39, "shear_modulus_in_HSE06+D3_in_GPa": 19, "Young's_modulus_in_HSE06+D3_in_GPa": 49}, "notes_on_the_results": {"notes": ["Elastic constants in GPa (atoms relaxed under strains of about 1%, x along a and y in the plane of a and b): C₁₁ = 74.3, C₁₂ = 21.6, C₁₃ = 14.9, C₂₂ = 58.5, C₂₃ = 21.6, C₃₃ = 156, C₄₄ = 5.0, C₅₅ = 23.8, C₆₆ = 21.9, C₁₅ = 12.2, C₂₅ = 3.0, C₃₅ = 30.0, C₄₆ = −4.0.", "A polycrystal, by Hill's mean: bulk modulus 39.5 GPa, shear modulus 18.7 GPa, Young's modulus 48.5 GPa, Poisson's ratio 0.30. The crystal is so anisotropic that the mean is only a rough guide, since Reuss's and Voigt's bounds put the shear modulus between 12.0 and 25.5 GPa."]}, "run_times": {"this_calculation": ["r²SCAN+rVV10 relaxation in a fixed cell for the elastic constants, 5 runs (4 atoms, 405 k-points, 4 steps): 5 to 6 s each on 4 vCPUs (AMD EPYC), summing to 29 s.", "r²SCAN+rVV10 relaxation in a fixed cell for the elastic constants, 4 runs (4 atoms, 405 k-points): from 5 s (4 steps) to 11 s (5 steps) on 16 vCPUs, summing to 29 s.", "HSE06+D3 relaxation in a fixed cell for the elastic constants, 8 runs (4 atoms, 75 k-points): from 4 s to 15 s (both of those: 3 steps) on 16 vCPUs, summing to 47 s.", "r²SCAN+rVV10 single point for the elastic constants, 16 runs (4 atoms): from 3 s (75 k-points) to 6 s (405 k-points) on 4 vCPUs (AMD EPYC), summing to 65 s.", "Together these used 27 vCPU-minutes."]}}